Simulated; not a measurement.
{"formula": "Y2CuAuO4", "space_group": "P-6m2", "property": "elastic stiffness", "method": {"name": "r²SCAN, from the stresses under strains of about 1% with the atoms relaxed, at 0 K", "program": "dft", "known_error": "In our tests of r²SCAN on semiconductors and insulators without moments, the bulk modulus was typically 6% from the measured one (167 crystals), and the shear modulus 4%, mostly too high (57)."}, "notes": ["The constants are the independent ones, in Voigt's notation, with x along a and y in the plane of a and b.", "The first three moduli are a polycrystal's, as Hill's means of Reuss's and Voigt's bounds, and they give the sound speeds and the Debye temperature. The hydrostatic bulk modulus is a single crystal's, in the limit of zero pressure. The minimum conductivity is Cahill's estimate of what vibrations alone would carry in the same solid fully disordered, at high temperature, and isn't the crystal's.", "An elastically stable crystal can still have unstable vibrations.", "The values leave out spin–orbit coupling.", "The remaining notes are on the crystal's structure and ground state.", "r²SCAN binds monovalent Cu in oxides too weakly against divalent Cu and the metal, by about 0.1 eV for each Cu atom in our test against measurement. So it makes Cu₂O unstable against CuO and Cu, though the real one is stable.", "r²SCAN puts Cu's and Ag's filled d levels too high, so such a compound's gap is typically 0.8 to 1.5 eV too narrow, and can close."], "caution": "Some of these results are doubtful; see the notes after them.", "values": {"bulk_modulus_GPa": 126, "shear_modulus_GPa": 31.1, "young_modulus_GPa": 86.3, "poisson_ratio": 0.39, "elastically_stable": true, "elastic_constants_GPa": {"C11": 185, "C12": 68.1, "C13": 95.3, "C33": 288, "C44": 9.9}, "density_g_per_cm3": 6.56, "hydrostatic_bulk_modulus_GPa": 122, "bulk_modulus_bounds_GPa": [122, 131], "shear_modulus_bounds_GPa": [19.9, 42.3], "universal_anisotropy_index": 5.7, "bulk_over_shear_modulus": 4.06, "young_moduli_along_x_y_z_GPa": [145, 145, 216], "linear_compressibilities_along_x_y_z_per_TPa": [3.52, 3.52, 1.15], "longitudinal_sound_speed_km_per_s": 5.06, "transverse_sound_speed_km_per_s": 2.18, "mean_sound_speed_km_per_s": 2.46, "debye_temperature_K": 291, "minimum_lattice_thermal_conductivity_W_per_m_K": 0.83}, "structure": {"cell": {"a": 3.545, "c": 11.691}, "sites": [["Y", "2g", 0, 0, 0.2421], ["Cu", "1c", "1/3", "2/3", 0], ["Au", "1f", "2/3", "1/3", 0.5], ["O", "2h", "1/3", "2/3", 0.1546], ["O", "2i", "2/3", "1/3", 0.3272]], "relaxed_in": "r²SCAN", "starting_structure": "a calculated one from the Open Quantum Materials Database"}, "ground_state": {"method": "r²SCAN", "program": "dft", "energy_above_hull_meV_per_atom": 95, "magnetic_order": "none"}, "notes_on_the_results": {"notes": ["The crystal is so anisotropic that its polycrystal's shear modulus, and what follows from that, is only a rough guide."]}, "run_times": {"this_property": ["r²SCAN relaxation in a fixed cell for the elastic constants, 3 runs (8 atoms, 192 k-points): from 15 s (1 step) to 30 s (4 steps) on 4 vCPUs (Intel Xeon), summing to 74 s.", "r²SCAN relaxation in a fixed cell for the elastic constants, 2 runs (8 atoms, 192 k-points, 4 steps): 19 to 23 s each on 16 vCPUs (Intel Xeon).", "Together these used 16 vCPU-minutes."]}}